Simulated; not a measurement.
{"formula": "AmS2I2", "space_group": "P-1", "property": "orbital make-up of the electronic states", "method": {"name": "r²SCAN+rVV10, with Löwdin's projections of the states", "program": "our DFT code", "known_error": "In our tests on 61 crystals, our DFT code and VASP agreed within 0.05 eV on a centre and 1 point on a share nine times in ten, but another choice of orbitals often changes a share by 10 to 60% of itself, and typically moves a centre by 0.1 eV, or by 0.3 for an early metal's d and 0.7 for a metal's p."}, "notes": ["Our DFT code projects the states on free atoms' orbitals, made orthogonal by Löwdin's method, and our own script averages over energy, so counts and shares are approximate.", "A shell's centre is the mean energy of the middle 80% of its filled states, over all its element's atoms, and its marks are the means around their 10% and 90% points. Its count includes its share of the bonds, so a formally empty shell has one too.", "Energies are from the valence-band top, and states are counted down to −12 eV, or −17 for Am 6d, S 3p and I 5p. A shell may have gaps between its marks, so its centre is a mean and needn't be a level. Weight in a distant band can pull a mark far out, and the centre too.", "In reality the 5f states of Am are much changed by spin–orbit coupling and by correlation, which are left out, so their figures are only a rough guide.", "The shares of the highest filled and the lowest empty state are means over any states that are degenerate with them. Those within 0.3 eV can differ, since a flatter band nearby can outweigh that state.", "The rest of the states lies in shells that aren't named, such as most elements' outer s, or in no orbital, as between the atoms. Most metals' empty p shells aren't projected on, so their neighbours' counts and shares take in part of that weight.", "The d shell of Am is wide enough to take in part of the neighbours' states, so its weight in the filled states can be too high.", "These states are calculated without spin–orbit coupling, which would split I 5p, and could mix or swap the make-up of the band edges.", "The remaining notes are on the crystal's structure and ground state.", "Nearly all the compounds of Am from which the hull is built are copies of like elements' compounds, so a missing competing phase is likelier than usual.", "A partly filled 5f shell has several states in r²SCAN, and a calculation can end in one that is up to 0.1 eV per atom above the lowest, with another gap and another ranking of the magnetic orders. In our tests against measurement, r²SCAN bound trivalent americium too weakly, by about 0.8 eV for each Am atom, and tetravalent by 0.4. So it can make americium divalent where it really isn't.", "The ground state's moments on americium are the spins alone, without the orbital moments that spin–orbit coupling brings. In trivalent americium, the usual kind, the orbital moment cancels the spin, so americium may really have no moment.", "r²SCAN puts the filled 5f levels of americium too high and the empty ones too low, so the real gap may be much wider than r²SCAN's, as it was by 1.5 to 2 eV in our tests of three dioxides.", "r²SCAN+rVV10 can choose the wrong magnetic order, or give one to a crystal that really has none."], "caution": "The crystal's structure or ground state is in some doubt; see the notes after the results.", "values": {"filled_shells": {"Am 6d": {"electrons_per_atom": 2.1, "centre_eV": null, "lower_mark_eV": null, "upper_mark_eV": -1.1}, "Am 5f": {"electrons_per_atom": 6.4, "centre_eV": -0.94, "lower_mark_eV": -1.8, "upper_mark_eV": -0.4}, "S 3p": {"electrons_per_atom": 4.1, "centre_eV": -3.19, "lower_mark_eV": null, "upper_mark_eV": -0.6}, "I 5p": {"electrons_per_atom": 5.1, "centre_eV": -1.77, "lower_mark_eV": -2.9, "upper_mark_eV": -0.7}}, "shares_within_0.3_eV_of_the_valence_band_top_percent": {"Am 5f": 43, "I 5p": 29, "S 3p": 25, "Am 6d": 2, "the rest": 1}, "shares_within_0.3_eV_of_the_conduction_band_bottom_percent": {"Am 5f": 46, "S 3p": 24, "I 5p": 21, "Am 6d": 8, "the rest": 2}, "shares_of_the_highest_filled_state_percent": {"Am 5f": 47, "I 5p": 41, "S 3p": 11, "the rest": 1}, "shares_of_the_lowest_empty_state_percent": {"Am 5f": 58, "S 3p": 18, "I 5p": 14, "Am 6d": 8, "the rest": 2}}, "structure": {"cell": {"a": 7.436, "b": 7.509, "c": 8.055, "alpha": 65.72, "beta": 61.51, "gamma": 60.56}, "sites": [["Am", "2i", 0.1482, 0.146, 0.004], ["S", "2i", 0.1555, 0.043, 0.6985], ["S", "2i", 0.3001, 0.7848, 0.8727], ["I", "2i", 0.0525, 0.4265, 0.2586], ["I", "2i", 0.4059, 0.7852, 0.2707]], "relaxed_in": "r²SCAN+rVV10", "starting_structure": "a guess, made by putting other elements into another crystal's structure, with its cell estimated from like compounds, by learned potentials and a fit to DFT's volumes"}, "ground_state": {"method": "r²SCAN+rVV10", "program": "our DFT code", "energy_above_hull_meV_per_atom": 56, "magnetic_order": "antiferromagnetic", "kind_of_order_is_decided_in_this_method": false}, "notes_on_the_results": {"notes": ["Part of Am 6d lies far down, among the s bands, which pull its lower mark down to −12.8 eV, and can pull its centre too, which comes out at −4.46 eV, so neither is given as a value.", "Part of S 3p lies far down, among the s bands, which pull its lower mark down to −5.8 eV, so that isn't given as a value.", "The remaining notes are on the crystal's structure and ground state.", "The magnetic order is undecided, since the lowest states are too close to rank with confidence."]}, "run_times": {"this_property": ["Our DFT code, r²SCAN+rVV10 single point with density of states (20 atoms, 108 k-points, 324-point k-mesh for the density of states, spin-polarised): 3.1 min on 16 vCPUs (AMD EPYC)."]}}